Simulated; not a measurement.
{"formula": "W4Cr", "space_group": "I4/m", "property": "optical response and colour of a metal", "method": {"name": "r²SCAN", "program": "dft", "known_error": "In our tests on 21 metals, its reflectance near 633 nm missed the measured one by 4 percentage points in the median, but by 19 to 28 in copper, TiN and AuAl₂, and in an earlier test by 38 in VN."}, "notes": ["The spectrum is that of independent particles, without local fields or spin–orbit coupling. The free electrons' damping isn't calculated, but taken as 0.1 eV. The transitions between bands are smeared by 0.1 eV, and their lifetimes, which would smooth peaks and dips, are left out.", "A reflectance is a flat surface's at normal incidence, and the colour is that of its mirror reflection in daylight. They and ε are means over polarisations. The film is free-standing and has that mean ε, and the sunlight is AM1.5G. The sphere is far smaller than the wavelength, and a value for a range is a mean over photon energy.", "The lowest plasmon is taken as the first energy at which ε₁ rises through zero with an ε₂ under 2, or under 5 if that zero is sharp. The strongest peak of energy loss can lie far higher. Over 8 eV ε₁ often grazes zero, so the plasmon can be many eV wide, and another zero could have counted. Its energy hasn't been tested against measurement.", "The remaining notes are on the crystal's structure and ground state.", "r²SCAN puts the magnetic metals Cr, Fe and Co too low in energy beside many of their compounds, so one that has been made can seem unstable, most of all where that element is among its competing phases."], "values": {"unscreened_plasma_energy_of_free_electrons_eV": 6.52, "least_unscreened_plasma_energy_over_polarisations_eV": 6.44, "polarisation_of_plasmon_and_onset": "none, as they are those of the mean ε", "lowest_plasmon_eV": 10.77, "interband_onset_eV": null, "reflectance_percent": {"450 nm": 56, "550 nm": 56, "633 nm": 59, "650 nm": 59}, "permittivity_at_633_nm": {"ε1": 2.1, "ε2": 30}, "interband_ε2": {"0.5 eV": 32, "0.75 eV": 30, "1 eV": 25, "1.25 eV": 22, "1.5 eV": 27, "2 eV": 29, "3 eV": 22, "5 eV": 21}, "colour_CIELAB": {"L*": 80, "a*": 1, "b*": 1, "C*": 2}, "sunlight_absorbed_by_an_opaque_piece_percent": 38, "daylight_through_a_10_nm_film_percent": 16, "width_of_hyperbolic_range_eV": 0.0, "absorption_of_a_small_sphere_in_water_um2_per_um3": {"400 to 700 nm": 9.9, "700 to 1350 nm": 4.6}, "mean_interband_ε2_from_800_to_2500_nm": 26}, "structure": {"cell": {"a": 6.957, "c": 3.118}, "sites": [["W", "8h", 0.2045, 0.4013, 0], ["Cr", "2a", 0, 0, 0]], "relaxed_in": "r²SCAN", "starting_structure": "a calculated one from the Alexandria database"}, "ground_state": {"method": "r²SCAN", "program": "dft", "energy_above_hull_meV_per_atom": 104, "magnetic_order": "none"}, "notes_on_the_results": {"notes": ["The free electrons' plasma energy is 6.52 eV (6.4 across c and 6.7 along c). The mean ε₁ first rises through zero at 1.32 eV, but with an ε₂ of 25 that is too damped to count as a plasmon. The lowest zero that is sharp, or has little loss, is the plasmon at 10.77 eV.", "Up to 8 eV, the mean ε₂ of the transitions between bands has local peaks of 31 at 1.8 eV and 22 at 5.3 eV. It is already over 1 at 0.3 eV, the lowest energy that is looked at, so no onset is given. A clear window, in which it stays under 1 just above the plasmon, is looked for only where the plasmon lies under 5 eV.", "At 633 nm, depending on the polarisation, it reflects 60% across c and 57% along c, a contrast of 3 points.", "The absorption of a small sphere of it in water has no strong, clear peak between 0.5 and 5 eV, but rises to 24 μm² per μm³ by 5 eV. The sphere's plasmon needs ε₁ near −3.5 and a small ε₂.", "From 3.30 eV to 3.68 eV, ε₁ is negative for one polarisation and positive for another, and that is the widest of several such stretches. But to count as hyperbolic it has to be larger in size than ε₂ in both, and no such range is 0.05 eV wide. Within that stretch it comes nearest at 3.43 eV, where ε is 0.95 + 18i across c and −1.0 + 19i along c."]}, "run_times": {"this_property": ["r²SCAN single point with independent-particle optics (5 atoms, 1,029 k-points, 85 bands, k·p interpolation between the k-points): 57 s on 4 vCPUs (AMD EPYC)."]}}